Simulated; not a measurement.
{"formula": "MgAu3Zn4", "space_group": "Immm", "property": "orbital make-up of the electronic states", "method": {"name": "r²SCAN, with Löwdin's projections of the states", "program": "our DFT code", "known_error": "In our tests on 61 crystals, our DFT code and VASP agreed within 0.05 eV on a centre and 1 point on a share nine times in ten, but another choice of orbitals often changes a share by 10 to 60% of itself, and typically moves a centre by 0.1 eV, or by 0.3 for an early metal's d and 0.7 for a metal's p."}, "notes": ["Our DFT code projects the states on free atoms' orbitals, made orthogonal by Löwdin's method, and our own script averages over energy, so counts and shares are approximate.", "A shell's centre is the mean energy of the middle 80% of its filled states, over all its element's atoms, and its marks are the means around their 10% and 90% points. Its count includes its share of the bonds, so a formally empty shell has one too.", "In our tests against measurement (in arXiv:1505.05245 and arXiv:2007.11150), r²SCAN put the d states of Zn and Cd 1.6 to 3.2 eV too high.", "Energies are from the Fermi level, and states are counted down to −12 eV, or −17 for Zn 3d. A shell may have gaps between its marks, so its centre is a mean and needn't be a level. Weight in a distant band can pull a mark far out, and the centre too.", "Densities of states are of both spins, and are converged to about 5%, except beside narrow peaks and in dips. Those at the Fermi level are averaged over about 0.1 eV, so beside a steep edge they take in its tail.", "These states are calculated without spin–orbit coupling, which would split Au 5d."], "caution": "Some of these results are doubtful; see the notes after them.", "values": {"filled_shells": {"Au 5d": {"electrons_per_atom": 9.8, "centre_eV": -5.34, "lower_mark_eV": -7.0, "upper_mark_eV": -4.1}, "Zn 3d": {"electrons_per_atom": 10.0, "centre_eV": -7.97, "lower_mark_eV": -8.5, "upper_mark_eV": -7.1}}, "states_at_the_fermi_level_per_eV_per_atom": 0.23, "mean_states_per_eV_per_atom_in_ranges_from_the_fermi_level": {"−1.5 to 0 eV": 0.26, "−0.3 to 0 eV": 0.24, "0 to 0.3 eV": 0.23, "0 to 1.5 eV": 0.26}, "shares_at_the_fermi_level_percent": {"Au 5d": 8, "Zn 3d": 1, "the rest": 91}, "states_at_the_fermi_level_per_eV_per_atom_of_its_element": {"Au 5d": 0.049, "Zn 3d": 0.005}}, "structure": {"cell": {"a": 3.62, "b": 4.148, "c": 16.762}, "sites": [["Mg", "2a", 0, 0, 0], ["Au", "2c", 0.5, 0.5, 0], ["Au", "4j", 0.5, 0, 0.1368], ["Zn", "4i", 0, 0, 0.2536], ["Zn", "4j", 0.5, 0, 0.3771]], "relaxed_in": "r²SCAN", "starting_structure": "a calculated one from the Alexandria database"}, "ground_state": {"method": "r²SCAN", "program": "our DFT code", "energy_above_hull_meV_per_atom": 33, "magnetic_order": "none"}, "notes_on_the_results": {"notes": ["Within 1.5 eV of the Fermi level the density of states, per eV and atom and averaged over about 0.1 eV, is highest (0.29) at the upper end of that range. Within 1.5 eV of the Fermi level it is lowest (0.22) at +0.05 eV.", "The rest of the states lies in shells that aren't named, such as most elements' outer s, or in no orbital, as between the atoms. At the Fermi level it is so large that the named shells are a poor description. Most metals' empty p shells aren't projected on, so their neighbours' counts and shares take in part of that weight.", "The remaining notes are on the crystal's structure and ground state.", "The crystal's relaxation began in space group C2/m with 8 atoms in the primitive cell, and ended within 0.03 Å of the higher symmetry of space group Immm."]}, "run_times": {"this_property": ["Our DFT code, r²SCAN single point with density of states (8 atoms, 900 k-points, 5,776-point k-mesh for the density of states): 62 s on 16 vCPUs (AMD EPYC)."]}}